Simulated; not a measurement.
{"material": "amorphous SiO₂/largely crystalline HfO₂ with an oxide layer of 75% Sc and 25% Al", "family": "dipole layers between amorphous silica and largely crystalline hafnia", "design": {"dopant": "Sc", "codopant": "Al", "share": 25}, "added_cations_1e14_per_cm2": {"Al": 1.81, "Sc": 5.44}, "method": "Learned potentials made this structure. NEP89 quenched the two films, and PET-MAD relaxed them, and then, with every mass set to 25 u, melted the middle of the stack at 5000 K, held it at 3200 K for 4.5 ps, cooled it to 1400 K in 9 ps and then to 100 K, and relaxed it. r²SCAN at 500 eV (PAW, Γ point, dipole correction) then relaxed it for up to 12 steps, towards 0.12 eV/Å. Atoms tagged 0 stayed where the potentials put them, and those tagged 2 moved as one body. The undoped stacks' and crystalline oxides' values were calculated beforehand in the DFT code, with the same PAW files. A threshold shift is the vacuum step of a blank, which is the same stack with a layer of HfO₂, less this stack's.", "check_against_measurements": "This method missed its check: for six elements, differences between mean shifts were 0.32 V off, where 0.25 was allowed and predicting no change gives 0.44. That supports a large change's direction, and not its size. The other quantities are unchecked. Measured with Al alone, in other stacks: +40 mV for each 10¹⁴/cm² (Suarez-Segovia et al., IEEE Electron Device Letters), and +0.12 V for 0.56 nm of its oxide (Zheng et al., IEEE Transactions on Electron Devices, 2022). Measured with Sc alone, in other stacks: −0.05 V for a whole film of its oxide, with fixed charge taken out (Adachi et al., ECS Transactions 11(4), 157, 2007).", "limits": "There is no silicon channel, gate metal or fixed charge, and the layer was put at the interface by hand. The potentials have no explicit long-range electrostatics. PET-MAD's energies favour large dipoles more than r²SCAN's do, so it probably exaggerates differences between layers. The slab's free faces can set its gap. The melt's height is fixed by an assumed volume for each oxide, which the added thickness mostly repeats.", "note": "This is one small glass. Its step scatters from glass to glass by 0.6 to 1.2 V, depending on the layer, so only the mean of many is a prediction. A state's shares are as the DFT code divides it among the atoms, and another division would give other shares.", "zero_of_the_shifts": "The blank only adds HfO₂ to HfO₂, which should shift nothing, yet its vacuum step lies 0.26 ± 0.05 V from that of the stack with no layer, for an unknown cause. So the zero of these shifts is unsure by about that much, and those from the blank were mostly more negative than the measured ones. This layer's mean shift is negative from the blank and positive from the stack with no layer, so the calculation doesn't show which way it moves a threshold.", "threshold_shift_of_all_cells_V": {"mean": -0.063, "standard_error": 0.067, "cells": 127, "mean_from_the_stack_with_no_layer": 0.198}, "r2SCAN": {"vacuum_step_hafnia_less_silica_eV": -1.204, "slab_gap_eV": 3.738, "highest_filled_state_shares": {"O": 0.95, "Si": 0.02, "Hf": 0.03, "Al": 0.0, "Sc": 0.01}, "lowest_empty_state_shares": {"O": 0.44, "Si": 0.0, "Hf": 0.55, "Al": 0.0, "Sc": 0.0}, "threshold_shift_V": -0.192, "largest_force_left_eV_per_angstrom": 0.106, "dopants": {"Al": {"effective_coordination_number": 4.38, "oxygen_bond_angstrom": 1.784, "share_of_its_oxygens_on_Si": 0.56, "share_of_its_oxygens_on_Hf": 0.78}, "Sc": {"effective_coordination_number": 4.88, "oxygen_bond_angstrom": 2.073, "share_of_its_oxygens_on_Si": 0.54, "share_of_its_oxygens_on_Hf": 0.62}}, "Si_O_Si_bridges": 38, "oxygens_on_one_Si": 20, "O_O_bonds": 0}, "structure_from_the_learned_potentials": {"cell_angstrom": [10.5, 10.5, 28.0], "elements": "O O Si O Si O O O O O Si Si O O O O O O O Si O O Si O O O O O Si O O O O Si O Si O Si O O Si O O O Si O O O Si O Si Si Si Si Si O O O O O O O O O Si Si Si Si O Si O Si O O O Hf O O O O O O O Hf Hf O O O O O Hf Hf O O O O O O Hf Hf O O Hf O Hf O O Hf Hf O Hf Hf O O Hf O Hf O O Hf O O O O O O Hf O Hf O O Hf O O O Hf O Hf Hf O O Hf Hf O O Al O O O Al O Sc O O O Sc Sc Sc Sc O O O Sc O", "tags": "11101100100001111100010011001010101110101001101101000000001100000111111121221212111222211121221111211111122112211222122221212222112211121122211211111111111111111111", "positions_angstrom": [[3.506, 0.646, 14.354], [10.073, 4.77, 9.256], [2.55, 0.313, 9.195], [2.556, 7.418, 8.513], [10.303, 1.657, 10.918], [4.956, 0.075, 11.762], [2.048, 0.667, 7.686], [3.734, 3.728, 5.753], [1.455, 9.676, 9.632], [0.396, 8.59, 7.469], [4.088, 7.032, 8.163], [5.14, 9.681, 6.634], [4.251, 5.845, 7.076], [5.361, 8.533, 17.394], [3.864, 8.457, 14.93], [7.257, 2.021, 17.044], [0.419, 7.55, 10.044], [3.412, 3.576, 11.574], [7.866, 5.01, 7.364], [4.957, 4.532, 6.437], [5.914, 10.472, 7.836], [8.214, 10.478, 9.118], [1.022, 4.642, 8.326], [4.654, 8.32, 7.373], [8.66, 1.997, 10.813], [6.251, 8.926, 9.98], [7.579, 8.41, 7.664], [7.849, 2.363, 8.103], [9.984, 1.356, 14.955], [9.134, 9.117, 5.592], [2.664, 1.734, 9.932], [1.551, 3.405, 7.415], [7.419, 4.553, 9.671], [1.189, 8.236, 8.817], [8.988, 0.678, 13.857], [8.322, 7.648, 12.233], [3.867, 5.204, 13.544], [7.139, 3.821, 8.183], [0.824, 2.861, 11.326], [9.204, 5.132, 5.221], [2.235, 3.173, 10.572], [6.347, 9.361, 5.558], [3.873, 10.435, 5.961], [2.092, 4.455, 9.555], [7.781, 10.089, 13.884], [7.524, 7.031, 5.477], [5.856, 4.664, 11.983], [0.121, 0.285, 11.654], [2.306, 0.413, 6.103], [3.873, 9.919, 9.57], [7.704, 5.474, 5.815], [7.001, 9.549, 8.659], [0.225, 5.644, 5.608], [2.143, 3.384, 5.873], [7.676, 8.526, 6.039], [5.615, 3.677, 7.654], [6.231, 4.824, 5.409], [2.024, 1.841, 5.369], [4.918, 6.506, 9.404], [10.322, 1.542, 9.219], [0.423, 7.21, 5.152], [0.58, 5.734, 7.202], [1.295, 9.807, 5.437], [1.266, 4.502, 5.044], [0.193, 8.676, 5.877], [4.534, 4.01, 12.646], [8.866, 5.201, 10.284], [8.684, 1.511, 9.223], [9.019, 4.68, 11.785], [4.846, 9.342, 10.766], [4.547, 7.951, 11.633], [4.227, 7.859, 16.426], [9.27, 6.874, 21.122], [8.254, 6.849, 10.628], [7.52, 9.627, 22.895], [5.773, 8.338, 22.515], [4.099, 0.295, 19.303], [2.275, 4.354, 20.932], [0.002, 5.172, 16.536], [4.024, 1.944, 22.954], [1.811, 6.463, 14.591], [9.507, 7.485, 16.945], [4.348, 6.552, 19.202], [9.277, 3.095, 22.52], [0.522, 0.51, 21.421], [5.778, 4.346, 20.935], [0.526, 1.944, 22.949], [4.548, 3.614, 16.051], [0.246, 8.824, 15.268], [9.676, 3.09, 17.916], [9.271, 8.339, 22.514], [8.635, 4.191, 16.292], [4.018, 9.628, 22.89], [7.522, 7.186, 22.942], [2.109, 2.132, 17.961], [9.83, 7.619, 12.786], [8.81, 5.646, 14.736], [4.616, 6.298, 16.177], [7.522, 5.755, 21.415], [9.515, 7.876, 18.911], [7.372, 0.8, 19.343], [4.968, 2.635, 13.439], [5.769, 8.105, 19.277], [0.31, 0.669, 19.295], [2.227, 6.867, 18.808], [4.019, 7.188, 22.941], [4.022, 4.384, 22.887], [5.131, 4.85, 17.665], [1.074, 3.906, 17.747], [0.518, 9.63, 22.886], [4.021, 5.757, 21.415], [6.068, 2.237, 15.466], [4.926, 3.25, 18.774], [7.526, 1.942, 22.956], [4.023, 0.51, 21.427], [0.524, 4.385, 22.883], [10.394, 6.739, 15.195], [5.776, 9.597, 20.937], [2.273, 6.877, 21.117], [5.777, 3.092, 22.522], [2.275, 1.624, 21.133], [7.794, 9.215, 12.474], [5.772, 6.871, 21.125], [7.495, 7.299, 19.297], [2.27, 9.6, 20.932], [9.275, 4.349, 20.932], [2.275, 3.096, 22.518], [5.775, 1.621, 21.14], [2.874, 1.776, 16.11], [4.778, 1.176, 16.735], [9.273, 1.625, 21.136], [7.524, 0.507, 21.428], [0.523, 5.828, 19.208], [0.95, 8.46, 18.953], [7.157, 3.721, 14.817], [2.271, 8.34, 22.511], [2.826, 7.909, 17.236], [5.587, 1.479, 18.561], [0.521, 5.759, 21.41], [7.527, 4.383, 22.89], [9.266, 9.6, 20.935], [9.104, 1.156, 18.319], [2.01, 9.698, 14.772], [0.523, 7.189, 22.937], [8.86, 9.556, 18.083], [9.276, 9.241, 16.327], [2.073, 8.747, 12.908], [7.104, 6.756, 12.811], [7.96, 9.148, 15.166], [4.823, 0.854, 13.244], [1.848, 3.494, 15.822], [7.713, 4.841, 13.231], [2.689, 5.187, 17.674], [7.035, 4.898, 17.398], [9.654, 0.574, 16.387], [6.074, 6.408, 10.9], [2.085, 0.0, 18.664], [0.558, 8.871, 11.576], [3.007, 5.056, 15.449], [9.636, 2.884, 15.12], [1.051, 1.033, 14.665], [2.304, 10.385, 16.677], [3.39, 7.302, 13.288], [6.397, 0.544, 14.112]]}, "structure_after_r2SCAN": {"cell_angstrom": [10.5, 10.5, 28.0], "elements": "O O Si O Si O O O O O Si Si O O O O O O O Si O O Si O O O O O Si O O O O Si O Si O Si O O Si O O O Si O O O Si O Si Si Si Si Si O O O O O O O O O Si Si Si Si O Si O Si O O O Hf O O O O O O O Hf Hf O O O O O Hf Hf O O O O O O Hf Hf O O Hf O Hf O O Hf Hf O Hf Hf O O Hf O Hf O O Hf O O O O O O Hf O Hf O O Hf O O O Hf O Hf Hf O O Hf Hf O O Al O O O Al O Sc O O O Sc Sc Sc Sc O O O Sc O", "tags": "11101100100001111100010011001010101110101001101101000000001100000111111121221212111222211121221111211111122112211222122221212222112211121122211211111111111111111111", "positions_angstrom": [[3.586, 0.831, 14.235], [10.087, 4.762, 9.241], [2.553, 0.317, 9.188], [2.556, 7.418, 8.513], [10.328, 1.683, 10.891], [5.003, 0.147, 11.658], [2.048, 0.667, 7.686], [3.734, 3.728, 5.753], [1.46, 9.679, 9.62], [0.396, 8.59, 7.469], [4.088, 7.032, 8.163], [5.14, 9.681, 6.634], [4.251, 5.845, 7.076], [5.78, 8.54, 17.153], [3.929, 8.621, 14.89], [7.38, 2.107, 16.89], [0.413, 7.555, 10.035], [3.475, 3.586, 11.499], [7.866, 5.01, 7.364], [4.957, 4.532, 6.437], [5.914, 10.472, 7.836], [8.208, 10.482, 9.124], [1.022, 4.642, 8.326], [4.654, 8.32, 7.373], [8.68, 1.999, 10.808], [6.256, 8.909, 9.962], [7.579, 8.41, 7.664], [7.849, 2.363, 8.103], [10.037, 1.472, 14.772], [9.134, 9.117, 5.592], [2.676, 1.738, 9.917], [1.551, 3.405, 7.415], [7.452, 4.547, 9.655], [1.189, 8.236, 8.817], [8.995, 0.816, 13.703], [8.384, 7.682, 12.167], [3.955, 5.283, 13.4], [7.139, 3.821, 8.183], [0.85, 2.889, 11.29], [9.204, 5.132, 5.221], [2.263, 3.19, 10.541], [6.347, 9.361, 5.558], [3.873, 10.435, 5.961], [2.112, 4.479, 9.534], [7.856, 10.164, 13.731], [7.524, 7.031, 5.477], [5.927, 4.758, 11.862], [0.176, 0.316, 11.619], [2.306, 0.413, 6.103], [3.872, 9.911, 9.534], [7.704, 5.474, 5.815], [7.001, 9.549, 8.659], [0.225, 5.644, 5.608], [2.143, 3.384, 5.873], [7.676, 8.526, 6.039], [5.615, 3.677, 7.654], [6.231, 4.824, 5.409], [2.024, 1.841, 5.369], [4.921, 6.512, 9.397], [10.325, 1.553, 9.193], [0.423, 7.21, 5.152], [0.58, 5.734, 7.202], [1.295, 9.807, 5.437], [1.266, 4.502, 5.044], [0.193, 8.676, 5.877], [4.618, 4.083, 12.516], [8.882, 5.221, 10.256], [8.688, 1.514, 9.222], [9.061, 4.737, 11.759], [4.855, 9.374, 10.731], [4.591, 8.002, 11.608], [4.474, 8.009, 16.315], [9.562, 6.79, 20.91], [8.3, 6.882, 10.58], [7.812, 9.542, 22.684], [6.065, 8.254, 22.304], [4.391, 0.222, 19.099], [2.566, 4.27, 20.72], [0.107, 5.27, 16.367], [4.316, 1.86, 22.743], [1.915, 6.57, 14.484], [9.632, 7.572, 16.768], [4.624, 6.459, 19.006], [9.568, 3.011, 22.308], [0.814, 0.426, 21.21], [6.07, 4.262, 20.724], [0.818, 1.86, 22.737], [4.624, 3.643, 15.88], [0.371, 8.921, 15.112], [9.83, 3.15, 17.761], [9.563, 8.254, 22.302], [8.741, 4.278, 16.175], [4.309, 9.544, 22.678], [7.813, 7.102, 22.731], [2.292, 2.352, 17.858], [9.883, 7.622, 12.766], [8.858, 5.732, 14.633], [4.693, 6.427, 16.004], [7.814, 5.671, 21.204], [9.688, 7.964, 18.727], [7.671, 0.843, 19.162], [5.127, 2.726, 13.284], [6.008, 8.075, 19.051], [0.633, 0.567, 19.08], [2.501, 6.837, 18.67], [4.311, 7.104, 22.73], [4.314, 4.299, 22.676], [5.252, 4.882, 17.462], [1.185, 4.027, 17.602], [0.809, 9.545, 22.675], [4.312, 5.673, 21.204], [6.195, 2.257, 15.318], [5.128, 3.279, 18.574], [7.818, 1.858, 22.745], [4.314, 0.426, 21.216], [0.816, 4.301, 22.672], [10.465, 6.831, 15.005], [6.068, 9.512, 20.726], [2.564, 6.792, 20.906], [6.068, 3.008, 22.311], [2.567, 1.54, 20.922], [7.917, 9.275, 12.327], [6.064, 6.786, 20.914], [7.748, 7.329, 19.134], [2.561, 9.516, 20.72], [9.566, 4.265, 20.721], [2.567, 3.012, 22.306], [6.067, 1.537, 20.929], [3.046, 1.941, 16.078], [4.943, 1.231, 16.616], [9.564, 1.541, 20.924], [7.815, 0.423, 21.217], [0.847, 5.688, 19.042], [1.16, 8.354, 18.78], [7.198, 3.825, 14.758], [2.563, 8.256, 22.3], [3.291, 8.237, 17.441], [5.854, 1.523, 18.392], [0.813, 5.675, 21.198], [7.818, 4.298, 22.679], [9.558, 9.516, 20.724], [9.418, 1.197, 18.197], [2.079, 9.912, 14.587], [0.814, 7.105, 22.726], [9.07, 9.629, 17.914], [9.408, 9.334, 16.148], [2.169, 8.835, 12.798], [7.144, 6.855, 12.773], [8.081, 9.226, 15.005], [4.898, 0.964, 13.117], [1.938, 3.567, 15.641], [7.731, 4.914, 13.18], [2.859, 5.31, 17.407], [7.157, 5.02, 17.286], [9.771, 0.673, 16.209], [6.107, 6.531, 10.867], [2.387, -0.284, 18.457], [0.598, 8.905, 11.544], [3.09, 5.11, 15.273], [9.683, 2.996, 14.948], [1.069, 1.14, 14.398], [2.366, 10.533, 16.511], [3.461, 7.393, 13.281], [6.455, 0.568, 13.964]]}, "run_times": ["melt and quench of 2 cells with the learned potential PET-MAD, 64 runs (164 atoms): 2,057 to 5,938 s each on 4 vCPUs (AMD EPYC, Intel Xeon).", "r²SCAN relaxation, 128 runs (164 atoms): 103 to 852 s each on 16 vCPUs (AMD EPYC, Intel Xeon).", "HSE06 single point, 4 runs (164 atoms): 403 to 654 s each on 16 vCPUs (AMD EPYC)."]}